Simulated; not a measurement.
{"formula": "HgF", "space_group": "I4/mmm", "property": "relaxed structure and ground state", "method": {"name": "revPBE", "program": "dft", "in_general": "The crystal is relaxed with density functional theory in a plane-wave PAW code, using revPBE, a GGA functional, with spin. DFT starts from a learned potential's guess (PET-MAD or PET-OMat) where that lies near the starting structure, and from the starting structure too where the guess goes far. A few collinear magnetic orders are tried wherever a moment survives, and the relaxation keeps the starting symmetry unless such an order lowers it. All this is at 0 K, for perfectly ordered crystals, without zero-point energy, spin–orbit coupling, a Hubbard U or long-range dispersion forces."}, "caution": "Some of these results are doubtful; see the notes after them.", "values": {"volume_Å3_per_atom": 24.04, "density_g_per_cm3": 7.58, "formation_energy_eV_per_atom": -1.072, "band_gap_eV": 2.74, "least_direct_gap_eV": 3.02, "magnetic_order": "none"}, "structure": {"cell": {"a": 4.209, "c": 10.857}, "sites": [["Hg", "4e", 0, 0, 0.1182], ["F", "4e", 0, 0, 0.3123]], "relaxed_in": "revPBE", "starting_structure": "a measured one from the Crystallography Open Database", "before_relaxation": {"space_group": "I4/mmm", "cell": {"a": 3.66, "c": 10.9}, "sites": [["Hg", "4e", 0, 0, 0.111], ["F", "4e", 0, 0, 0.323]]}}, "measured": ["Measured at an unlisted temperature: a = 3.660 Å and c = 10.900 Å (Wyckoff, Crystal Structures, volume 1, 1963; COD 9008977). The relaxed volume is 31.7% larger. In the measured cell, the relaxed fractional coordinates put every atom within 0.12 Å of its measured place."], "notes_on_the_results": {"notes": ["Relaxed HgF: space group I4/mmm, 4 atoms in the primitive cell, 24.04 Å³ per atom, 7.58 g/cm³", "Neighbours: Hg has 1 F at 2.11 Å and 1 Hg at 2.57 Å (F–Hg–Hg 180°) [4 more F at 3.07 Å]. F has 1 Hg at 2.11 Å.", "The strongest bonds, judged by their lengths, form separate Hg₂F₂ groups, and the shortest contact between those is Hg–F at 3.07 Å.", "Formation energy: −1.072 eV per atom, from fcc Hg (space group Fm-3m; revPBE puts this form 1 meV per atom lower than α-Hg) and F₂ molecules.", "Magnetism: no moments survive from a start with parallel spins.", "Band gap (revPBE): 2.74 eV, indirect, from the zone-boundary point k = (0.5, 0, 0.5) to the zone-boundary point k = (0, 0, 1). The least direct gap is 3.02 eV, at the zone-boundary point k = (0, 0, 1). Here k is in the reciprocal axes of the conventional cell."], "on_the_method": {"caveats": ["Its layers, chains or molecules are all but unbound in this functional, so its volume probably depends on where the relaxation stopped."]}}, "run_times": {"this_calculation": ["revPBE single point (4 atoms, 147 k-points, spin-polarised): 2 s on 4 vCPUs (AMD EPYC).", "revPBE relaxation, 3 runs (4 atoms): from 3 s (128 k-points, 2 steps) to 4 s (147 k-points, 9 steps) on 4 vCPUs (AMD EPYC), summing to 10 s.", "revPBE single point with band energies, 2 runs (4 atoms, 128 k-points): 3 s (bands at 21 k-points) and 4 s (bands at 61 k-points) on 4 vCPUs.", "Together these used 76 vCPU-seconds."]}}